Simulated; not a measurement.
{"formula": "Ba2Sr3Sn4", "space_group": "P2_1/c", "property": "relaxed structure and formation energy", "method": {"name": "r²SCAN", "program": "dft", "known_error": "On alloys and other crystals with few anions or none in our tests, it missed measured formation enthalpies by 0.05 eV per atom and volumes by 1.5% on average. Its competing phases and elements may have used any of our builds. Put on one zero, their energies agreed within 0.13 meV per atom in nine of ten, but about one magnetic run in fifty ended in another state."}, "notes": ["A learned potential took the relaxation's first steps, and DFT finished it. No distortion of lower symmetry was looked for, except any that an order of spins or orbitals brings, so the crystal may be unstable against one.", "The values with spin–orbit coupling rest on a further run, with no atom moved and the spins started along c. All the others leave it out.", "The hull is built from a list of measured and predicted phases of these elements, in the same method. Most of those were relaxed by a learned potential and then loosely by DFT, which in a few left the potential's cell as it was.", "The states at the Fermi level are averaged over about 0.1 eV.", "A label such as Sr1 counts that element's sites, in the structure's order.", "The formation energy is relative to bcc Ba, fcc Sr (ferromagnetic in r²SCAN, unlike the real metal; the moments lower that metal by about 8 meV per Sr atom) and grey Sn.", "Our list of phases has no other structure of this formula, so none was compared.", "r²SCAN puts grey tin, the reference for Sn, about 0.1 eV per atom too far below white tin, the metal (against the real difference in Mehl et al., arXiv:2010.07168). So a metal's formation energy can be about 0.1 eV too high for each Sn atom, as our fit to measured intermetallics also finds, with a wide scatter. That changes its energy above the hull only where elemental Sn is a competing phase."], "caution": "Some of these results are doubtful; see the notes after them.", "structure": {"cell": {"a": 9.233, "b": 9.032, "c": 8.66, "beta": 106.04}, "sites": [["Ba", "4e", 0.3039, 0.1757, 0.4232], ["Sr", "2a", 0, 0, 0], ["Sr", "4e", 0.2549, 0.6773, 0.2499], ["Sn", "4e", -0.0001, 0.1157, 0.6158], ["Sn", "4e", 0.4253, 0.5287, 0.6248]], "relaxed_in": "r²SCAN", "before_relaxation": {"source": "a calculated one from the Alexandria database", "space_group": "P2_1/c", "cell": {"a": 9.22, "b": 9.066, "c": 8.692, "beta": 106.33}, "sites": [["Ba", "4e", 0.3043, 0.1749, 0.4234], ["Sr", "2a", 0, 0, 0], ["Sr", "4e", 0.2539, 0.678, 0.2504], ["Sn", "4e", 0.0007, 0.1166, 0.6172], ["Sn", "4e", 0.4257, 0.5291, 0.6265]]}}, "values": {"formation_energy_eV_per_atom": -0.781, "energy_above_hull_meV_per_atom": 24, "cohesive_energy_eV_per_atom": 3.28, "band_gap_eV": 0.0, "states_at_fermi_level_per_eV_per_atom": 0.89, "unenhanced_sommerfeld_coefficient_mJ_per_K2_per_mol_of_atoms": 2.1, "density_g_per_cm3": 4.84, "volume_Å3_per_atom": 38.56, "magnetic_order": "ferromagnetic", "kind_of_order_is_decided_in_this_method": false, "net_moment_μB_per_formula_unit": 0.84, "formation_energy_with_spin_orbit_eV_per_atom": -0.786, "band_gap_with_spin_orbit_eV": 0.0, "states_at_fermi_level_with_spin_orbit_per_eV_per_atom": 0.92, "dimensions_of_bonding": 3, "is_polar": false, "nearest_neighbours_Å": {"Sn–Sn": 2.9, "Sr–Sn": 3.4, "Ba–Sn": 3.6}, "neighbours": {"Ba": "7 Sn at 3.60 to 4.23 Å and 4 Sr at 4.23 to 4.47 Å", "Sr1": "6 Sn (2 at 3.49, 2 at 3.61 and 2 at 3.78 Å), 4 Sr (2 at 3.95 and 2 at 3.99 Å) and 4 Ba (2 at 4.23 and 2 at 4.26 Å)", "Sr2": "6 Sn at 3.40 to 3.52 Å, 2 Sr at 3.95 and 3.99 Å and 2 Ba at 4.37 and 4.47 Å", "Sn1": "1 Sn at 2.90 Å, 5 Sr at 3.43 to 3.61 Å and 3 Ba (1 at 3.68 and 2 at 3.79 Å)", "Sn2": "1 Sn at 2.91 Å, 4 Sr at 3.40 to 3.78 Å and 4 Ba (3 at 3.60 to 3.76 and 1 at 4.23 Å)"}, "lowest_mixture_of_other_formulas": [{"formula": "SrSn", "space_group": "Cmcm", "share_of_atoms": 0.444, "formation_energy_eV_per_atom": -0.795, "structure_is_from": "the Materials Project"}, {"formula": "BaSrSn", "space_group": "Pnma", "share_of_atoms": 0.333, "formation_energy_eV_per_atom": -0.791, "structure_is_by_analogy": true}, {"formula": "BaSn", "space_group": "Cmcm", "share_of_atoms": 0.222, "formation_energy_eV_per_atom": -0.846, "structure_is_from": "the Materials Project"}], "energy_above_that_mixture_meV_per_atom": 24}, "notes_on_the_results": {"notes": ["The relaxed crystal is itself among the listed phases, one from Alexandria.", "The magnetic order is undecided, since the lowest states are too close to rank with confidence. DFT often gives a metal weak moments that the real one lacks, so this one's may not be real."]}, "run_times": {"relaxation_and_ground_state": ["The learned potential PET-MAD, first guess at the structure, which DFT may not use (18 atoms): 12 s on 4 vCPUs (Intel Xeon).", "r²SCAN single point (18 atoms, 16 k-points, spin-polarised): 38 s on 4 vCPUs (AMD EPYC).", "r²SCAN single point, 9 runs (18 atoms, 48 k-points, light settings): from 7 s to 48 s (spin-polarised) on 16 vCPUs (AMD EPYC), summing to 4.5 min.", "r²SCAN relaxation, 5 runs (18 atoms): from 26 s (150 k-points, 2 steps) to 2.1 min (60 k-points, spin-polarised, 8 steps) on 16 vCPUs (AMD EPYC), summing to 6.0 min.", "r²SCAN single point with band energies (18 atoms, 150 k-points, bands at 120 k-points, spin-polarised): 1.8 min on 16 vCPUs (AMD EPYC).", "r²SCAN single point with density of states (18 atoms, 30 k-points, 240-point k-mesh for the density of states, spin-polarised): 45 s on 16 vCPUs (AMD EPYC).", "r²SCAN+SOC single point with density of states (18 atoms, 30 k-points, 240-point k-mesh for the density of states): 2.0 min on 16 vCPUs (AMD EPYC).", "Together these used 4.1 vCPU-hours."]}}